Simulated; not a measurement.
{"formula": "C14H14O3P2S", "space_group": "P-1", "property": "orbital make-up of the electronic states", "method": {"name": "r²SCAN+rVV10, with Löwdin's projections of the states", "program": "our DFT code", "known_error": "In our tests on 61 crystals, our DFT code and VASP agreed within 0.05 eV on a centre and 1 point on a share nine times in ten, but another choice of orbitals often changes a share by 10 to 60% of itself, and typically moves a centre by 0.1 eV, or by 0.3 for an early metal's d and 0.7 for a metal's p."}, "notes": ["Our DFT code projects the states on free atoms' orbitals, made orthogonal by Löwdin's method, and our own script averages over energy, so counts and shares are approximate.", "A shell's centre is the mean energy of the middle 80% of its filled states, over all its element's atoms, and its marks are the means around their 10% and 90% points. Its count includes its share of the bonds, so a formally empty shell has one too.", "Energies are from the valence-band top, and states are counted down to −12 eV. A shell may have gaps between its marks, so its centre is a mean and needn't be a level. Weight in a distant band can pull a mark far out, and the centre too.", "The shares of the highest filled and the lowest empty state are means over any states that are degenerate with them. Those within 0.3 eV can differ, since a flatter band nearby can outweigh that state.", "The rest of the states lies in shells that aren't named, such as most elements' outer s, or in no orbital, as between the atoms.", "The remaining notes are on the crystal's structure and ground state.", "In a crystal of molecules, the gap in r²SCAN+rVV10 was typically 35 to 45% narrower than by G₀W₀ in our tests."], "caution": "Some of these results are doubtful; see the notes after them.", "structure": {"cell": {"a": 8.971, "b": 9.307, "c": 10.901, "alpha": 113.89, "beta": 93.66, "gamma": 118.33}, "sites": [["C", "2i", -0.0379, 0.2864, 0.2233], ["C", "2i", 0.0963, 0.8876, 0.8919], ["C", "2i", 0.1093, 0.6127, 0.785], ["C", "2i", 0.1603, 0.1203, 0.6839], ["C", "2i", 0.225, 0.9612, 1.0162], ["C", "2i", 0.1792, 0.3651, 0.9421], ["C", "2i", 0.2379, 0.6859, 0.9103], ["C", "2i", 0.2953, 0.8603, 1.0262], ["C", "2i", 0.2997, 0.7678, 0.5387], ["C", "2i", 0.3125, 0.7661, 0.4116], ["C", "2i", 0.4442, 0.2767, 0.57], ["C", "2i", 0.4547, 0.2713, 0.441], ["C", "2i", 0.4159, 0.7493, 0.6122], ["C", "2i", 0.4393, 0.7426, 0.3563], ["H", "2i", -0.042, 0.0333, 0.1165], ["H", "2i", 0.0698, 0.4811, 0.6934], ["H", "2i", 0.0608, 0.3417, 0.3206], ["H", "2i", 0.0755, -0.0193, 0.5903], ["H", "2i", 0.1081, 0.406, 0.0125], ["H", "2i", 0.2716, 0.0979, 0.105], ["H", "2i", 0.1978, 0.7823, 0.5799], ["H", "2i", 0.2231, 0.7832, 0.3558], ["H", "2i", 0.2553, 0.1205, 0.7521], ["H", "2i", 0.2552, 0.3264, -0.0109], ["H", "2i", 0.3625, 0.2853, 0.3849], ["H", "2i", 0.3968, 0.9166, 0.1219], ["H", "2i", 0.4042, 0.7489, 0.7103], ["H", "2i", 0.4491, 0.7398, 0.2568], ["P", "2i", 0.2722, 0.2954, 0.6327], ["P", "2i", 0.3396, 0.5685, 0.9313], ["O", "2i", 0.1514, 0.2964, 0.5346], ["O", "2i", 0.3803, 0.4881, 0.785], ["O", "2i", 0.5054, 0.6965, 0.0534], ["S", "2i", 0.0123, 0.1647, 0.7755]], "relaxed_in": "r²SCAN+rVV10", "starting_structure": "a measured one from the Crystallography Open Database"}, "values": {"filled_shells": {"C 2p": {"electrons_per_atom": 3.0, "centre_eV": -4.63, "lower_mark_eV": -9.2, "upper_mark_eV": -1.1}, "H 1s": {"electrons_per_atom": 0.7, "centre_eV": -5.69, "lower_mark_eV": -9.7, "upper_mark_eV": -2.9}, "P 3p": {"electrons_per_atom": 1.6, "centre_eV": -6.24, "lower_mark_eV": -10.7, "upper_mark_eV": -2.7}, "O 2p": {"electrons_per_atom": 4.9, "centre_eV": -3.49, "lower_mark_eV": -7.8, "upper_mark_eV": -1.5}, "S 3p": {"electrons_per_atom": 3.9, "centre_eV": -2.38, "lower_mark_eV": -6.2, "upper_mark_eV": 0.0}}, "shares_within_0.3_eV_of_the_valence_band_top_percent": {"S 3p": 69, "C 2p": 15, "O 2p": 6, "H 1s": 4, "P 3p": 2, "the rest": 4}, "shares_within_0.3_eV_of_the_conduction_band_bottom_percent": {"C 2p": 77, "P 3p": 8, "O 2p": 2, "S 3p": 2, "H 1s": 1, "the rest": 11}, "shares_of_the_highest_filled_state_percent": {"S 3p": 67, "C 2p": 16, "O 2p": 7, "H 1s": 4, "P 3p": 2, "the rest": 4}, "shares_of_the_lowest_empty_state_percent": {"C 2p": 76, "P 3p": 8, "O 2p": 2, "S 3p": 2, "H 1s": 1, "the rest": 11}}, "ground_state": {"method": "r²SCAN+rVV10", "program": "our DFT code", "energy_above_hull_meV_per_atom": 138, "magnetic_order": "none"}, "notes_on_the_results": {"notes": ["What a shell has below the lowest energy that is counted, as in the 2s bands of N, O and F, is left out, so its count can be short. That limit may run through a band here, so the marks and centres of P 3p may depend on it.", "The remaining notes are on the crystal's structure and ground state.", "The crystal's relaxation moved far from the starting structure.", "Its volume ends 6% smaller than in the measured structure from which it began. The calculation leaves out thermal and zero-point expansion."]}, "run_times": {"this_property": ["Our DFT code, r²SCAN+rVV10 single point with density of states (68 atoms, 48 k-points, 336-point k-mesh for the density of states): 5.8 min on 16 vCPUs (Intel Xeon)."]}}